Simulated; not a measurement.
{"formula": "Na2Ca3B5O8(SO4)2(OH)2Cl", "space_group": "C2/c", "property": "point defect", "of": {"defect": "Se on Cl's site"}, "method": {"name": "HSE06 supercell at one k-point, with the atoms held where r²SCAN left them after a search in PBEsol, and corrected for its size", "program": "VASP 6.6.1, with our DFT code for the band gap and the permittivities, and pydefect 0.10.1 for the correction"}, "notes": ["Charges from +3 to −1 were calculated, in a supercell of 198 atoms whose images lie 10.1 Å apart. There, at one mean-value k-point, away from Γ, VASP relaxed 16 defect structures with PBEsol, and then, with r²SCAN, the best at each charge that the defect held. A relaxation stops, often at its first step in the second functional, once it is predicted to gain under 4 meV more in the first or 8 meV in the second, and that gain is counted. One that runs out of steps may have up to 50 meV left. The size correction (after Kumagai and Oba) uses a static permittivity of 6.8 to 7.9 by axis.", "Only the nearest neighbours are listed, so longer bonds may be left out.", "The remaining notes are on the crystal's structure and ground state.", "The gap in r²SCAN is typically 20 to 30% too narrow, by our tests."], "caution": "Some of these results are doubtful; see the notes after them.", "structure": {"cell": {"a": 10.088, "b": 7.825, "c": 18.704, "beta": 92.82}, "sites": [["Na", "8f", 0.157, 0.2775, 0.0764], ["Ca", "4e", 0, 0.3928, 0.25], ["Ca", "8f", 0.0879, 0.2595, 0.5975], ["H", "8f", 0.1523, 0.0551, 0.423], ["B", "4e", 0, 0.8067, 0.25], ["B", "8f", 0.1658, 0.0137, 0.8175], ["B", "8f", 0.2397, 0.2694, 0.7496], ["S", "8f", 0.1376, 0.477, 0.4223], ["Cl", "4a", 0, 0, 0], ["O", "8f", 0.0128, 0.4548, 0.3759], ["O", "8f", 0.0397, 0.1017, 0.8151], ["O", "8f", 0.1105, 0.3114, 0.7297], ["O", "8f", 0.1352, 0.345, 0.9499], ["O", "8f", 0.1383, 0.3542, 0.4809], ["O", "8f", 0.154, 0.1425, 0.2725], ["O", "8f", 0.22, 0.0338, 0.3891], ["O", "8f", 0.2291, 0.3709, 0.2096], ["O", "8f", 0.2471, 0.0446, 0.6223]], "relaxed_in": "r²SCAN", "starting_structure": "a calculated one from the Materials Project"}, "values": {"host_band_gap_eV": 7.51, "stable_charges": null, "transition_levels": [{"charges": "+3/+2", "above_valence_band_eV": 1.23, "below_conduction_band_eV": 6.28}, {"charges": "+2/0", "above_valence_band_eV": null, "below_conduction_band_eV": null}, {"charges": "0/-1", "above_valence_band_eV": 3.27, "below_conduction_band_eV": 4.24}]}, "ground_state": {"method": "r²SCAN", "program": "our DFT code", "energy_above_hull_meV_per_atom": 0, "magnetic_order": "none"}, "notes_on_the_results": {"notes": ["VASP then ran HSE06 on five of the defect's structures and on the perfect cell, with the atoms held. Those are the states that were stable in r²SCAN or might become so, and the hybrid hasn't tested any other charge. The valence-band top is the perfect cell's highest level, moved by r²SCAN's step from its k-point to the true top, and the gap of 7.5 eV is HSE06's by our DFT code.", "The study in r²SCAN has these doubts. The closed shell at a charge of +1 came out unstable beside a stable open one, from whose structure it wasn't started. So a lower form or spin of it may have been missed, and its energy and levels aren't settled. The hybrid ran only on its structures, so a level beside a charge of +1 isn't settled here either.", "As the Fermi level rises through the gap, the defect's charge seems to go from +3 to +2, then 0, then −1. (+3/+2) lies 1.23 eV above the valence-band top and 6.28 eV below the conduction-band bottom. (+2/0) isn't settled, and came out 1.84 eV above the valence-band top and 5.67 eV below the conduction-band bottom. It takes more than one electron at once, but there the charge +1 lies 0.03 eV higher, so near that a negative U isn't shown. (0/−1) lies 3.27 eV above the valence-band top and 4.24 eV below the conduction-band bottom.", "Counting from the valence-band top, the study from r²SCAN's energies, in the same gap, has (+3/+2) at 1.14 eV; (+2/0) at 1.79 eV; (0/−1) at 3.23 eV. Not all of that study's levels are settled.", "At a charge of −1, it has 2 H at 2.13 Å, 2 Ca at 2.79 Å and 2 Na at 2.92 Å, where Cl had 2 H at 2.20 Å, 2 Ca at 2.84 Å and 2 Na at 3.01 Å. At a charge of 0, with one unpaired electron and 85% of the atoms' spin on one Se, it has 2 H at 2.28 Å, 2 Ca at 2.92 Å and 2 Na at 3.08 Å, where Cl had 2 H at 2.20 Å, 2 Ca at 2.84 Å and 2 Na at 3.01 Å. At a charge of +2, with one unpaired electron and 72% of the atoms' spin on one Se, it has 1 O at 1.85 Å, 1 H at 2.27 Å and 1 Na at 2.89 Å, where Cl had 2 H at 2.20 Å, 2 Ca at 2.84 Å and 2 Na at 3.01 Å (of which 1 Na is now 3.90 Å away, 2 Ca are now 3.23 to 3.26 Å away and 1 H is now 3.34 Å away), and lies 1.0 Å off the site, and one H atom has moved 1.5 Å off its site. At a charge of +3, it has 2 O at 1.83 Å, 1 H at 2.34 Å and 1 Na at 2.88 Å, where Cl had 2 H at 2.20 Å, 2 Ca at 2.84 Å and 2 Na at 3.01 Å (of which 1 Na is now 4.29 Å away, 2 Ca are now 3.24 to 3.66 Å away and 1 H is now 3.68 Å away), and lies 1.4 Å off the site, and one H atom has moved 1.4 Å off its site.", "In the study in r²SCAN, the last hole at a charge of +3 is bound hardly more deeply, if at all, than one that traps itself in the perfect crystal, which gains 1.17 eV with its self-interaction avoided. So it may belong or pass to the host, and that charge may not be stable. HSE06 often makes so wide a gap too narrow, by a few tenths of an eV or, in the widest, by over 2 eV, so levels may lie further from one edge or both than is given, and one just inside the true gap may be missed."], "on_the_method": {"known_error": "Only two deep acceptors' levels were checked, which were 0.06 and 0.13 eV deeper than measured."}}, "run_times": {"this_property": ["Our DFT code, r²SCAN single point (66 atoms, 16 k-points): 10 s on 16 vCPUs (AMD EPYC).", "Our DFT code, HSE06 single point with band energies (66 atoms, 9 k-points, bands at 1 k-point): 3.3 min on 16 vCPUs (AMD EPYC).", "Our DFT code, r²SCAN single point with band energies (66 atoms, 30 k-points, bands at 4 k-points): 13 s on 16 vCPUs (AMD EPYC).", "Our DFT code, r²SCAN DFPT Γ-point phonons, permittivity and Born charges with their ground state (66 atoms, 16 k-points, further k-points of its own for the field's response): 4.1 min on 16 vCPUs (AMD EPYC).", "pydefect, finite-size charge corrections, 24 runs: 2 to 5 s each on 4 vCPUs, summing to 79 s.", "Its runs, timed or not, include those on the perfect crystal, and the semilocal search for the defect's structures."]}}